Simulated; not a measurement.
{"material": "SnSSe (Se–Sn–S from the bottom) on GaSe, antiparallel", "series": ["One layer on GaSe, antiparallel, on a common lattice: the upper layer changes", "SnSSe (Se–Sn–S from the bottom) on one layer, antiparallel, on a common lattice: the lower layer changes"], "method": "Plane-wave PAW DFT in VASP, with static nuclei and a dipole correction, for a free-standing stack. It's relaxed in r²SCAN+rVV10 at 480 eV and 12×12 k-points, and again in each of rev-vdW-DF2, optB86b-vdW and LDA, on that method's own lattice. The layers are strained to one lattice, at which their tensions cancel, so there is no moiré. HSE06-D3(BJ) gives single points on the r²SCAN+rVV10 structures, at 350 eV and 9×9 k-points. Levels are generalised Kohn–Sham ones, on the mesh and the lines of symmetry, or for HSE06 on its mesh and at the main method's edges and valleys. Spin–orbit coupling is left out unless it's named, and starts with spin were tried in r²SCAN+rVV10. Each layer's type of structure is assumed, and it may never have been made in that form. The whole upper layer is shifted along the cell's long diagonal, and at each shift only its mean place in the plane is held. Each stacking keeps its symmetry, which in the hollows is threefold. Barriers and stresses are read from a Fourier series through those energies and slopes. Real bilayers switch by moving their walls, so the barrier gives no coercive field. The FFT grids are set by hand, so that compared runs share them, and VASP warns wherever one is under its accurate size.", "definitions": "In the eclipsed stacking the facing anions lie over each other, and the hollow ones are a third and two thirds of the cell's long diagonal from it. A stacking's letters are its planes' sites from the bottom, with capitals for the anions and a space between layers. Two layers are parallel if the sites run the same way from the first plane of each to its second. The binding energy is against the layers alone on the same lattice, per area of one interface, and a spacing is between the facing planes of atoms. The potential's step is the electrostatic potential in the vacuum above less that below, and so is positive where the dipole points up. An electron's vacuum level is that much higher below than above. The polarisation is the dipole per area, which is ε₀ times the step. The moved electrons are those that cross the middle of a gap as the layers are put together.", "known_errors": ["Against measurements, r²SCAN+rVV10's mean absolute error, as a share of their mean, is 16% for the steps of BN's and four dichalcogenides' parallel stacks of 2 to 6 layers (chiefly Wang et al., arXiv:2108.07659, and Cao et al., arXiv:2407.20303; 14 values, mostly too low; 18% in changes between like cases, with 13 of 16 the right way; mark met); 2.8% for a BN bilayer's steps up to 1.7 GPa (arXiv:2609.30491; 5 values, mostly too high; 13% in changes between like cases, with 10 of 10 the right way; mark met); 6% for the splittings at K between the layers of WSe₂ (2 values; 36% in changes between like cases, with 1 of 1 the right way; mark met); 7% for bilayers' shear modes (10 values, mostly too low; 29% in changes between like cases, with 4 of 4 the right way; mark met); 6% for their breathing modes (7 values, mostly too low; 48% in changes between like cases, with 5 of 5 the right way; mark met); 51% for a shear wall's width in WS₂ (Weston et al., arXiv:1911.12664, who don't define it; 1 value, too high; mark missed); 0.3% for hexagonal layers' lattice constants, against their bulk crystals' (11 values, mostly too high; 2.2% in changes between like cases, with 53 of 53 the right way; mark met); 1.6% for the distances between layers' middles, against their bulk crystals' (13 values, mostly too high; 3.4% in changes between like cases, with 67 of 67 the right way; mark met). The marks are our own, and were set beforehand.", "Barriers and binding energies weren't checked against measurements. In an early sample of these bilayers, the bridge's energy differs from the RPA's by 6% (40 cases, and 30% at worst) in r²SCAN+rVV10, and by 77% (40 cases, mostly above, and 124% at worst) in HSE06-D3(BJ). Neither the RPA nor HSE06-D3(BJ) has its own spacings, on which that energy depends steeply.", "The LDA has no long-range dispersion. Its binding energies in an early sample of bilayers differ from r²SCAN+rVV10's by 34% (144 cases, mostly below, and 50% at worst).", "In an early sample, Quantum ESPRESSO differs from VASP by 7% (47 cases, mostly below, and at worst −9.9 against +1.9 mV) in the step, and 11% (56 cases, mostly below, and 18% at worst) in the bridge's energy. Each such percentage is the sum of the differences' sizes over the sum of the values'. A later case can differ by more than the sample's worst.", "A Janus layer's own step differs between the codes through Quantum ESPRESSO's potentials, which were made for PBE. In one MoSSe layer its step is 11% under VASP's with PseudoDojo's and 5% over with SG15's, while harder potentials move VASP's by under 2%.", "Band edges and gaps weren't checked against measurements. These methods' gaps, HSE06's included, are usually under a free layer's quasiparticle gap."], "layers_from_the_bottom": [{"layer": "GaSe", "structure": "of GaSe's type", "r²SCAN+rVV10": {"own_lattice_constant_A": 3.751, "strain_percent": -0.19, "size_of_its_own_step_V": 0.0}}, {"layer": "SnSSe (Se–Sn–S from the bottom)", "structure": "octahedral (T)", "r²SCAN+rVV10": {"own_lattice_constant_A": 3.736, "strain_percent": 0.21, "size_of_its_own_step_V": 0.302}}], "symmetry": "The two hollow stackings aren't related by symmetry, so they can differ in energy, and their dipoles needn't be opposite.", "lattice_constant_A": {"r²SCAN+rVV10": 3.744, "rev-vdW-DF2": 3.771, "optB86b-vdW": 3.762, "LDA": 3.702}, "binding_energy_in_the_lower_hollow_meV_per_A2": {"r²SCAN+rVV10": 15.37, "LDA": 10.51}, "stackings": {"first hollow": {"sites": "AbbA BaC", "spacing_A": {"r²SCAN+rVV10": 3.259, "rev-vdW-DF2": 3.158, "optB86b-vdW": 3.16, "LDA": 3.021}, "potential's_step_mV": {"r²SCAN+rVV10": -358.7, "rev-vdW-DF2": -431.3, "optB86b-vdW": -424.7, "LDA": -395.8, "HSE06-D3(BJ)": -355.0}, "upward_force_left_on_the_upper_layer_eV_per_A_per_cell": {"HSE06-D3(BJ)": -0.091}, "electrons_moved_up_1e12_per_cm2": {"r²SCAN+rVV10": [1.87]}, "shear_mode_of_rigid_layers_per_cm": {"r²SCAN+rVV10": 14.1, "optB86b-vdW": 14.4, "LDA": 15.7}, "breathing_mode_of_rigid_layers_per_cm": {"r²SCAN+rVV10": 26.9, "rev-vdW-DF2": 27.4, "optB86b-vdW": 27.4, "LDA": 28.7}, "gap_eV": {"r²SCAN+rVV10": 0.898, "rev-vdW-DF2": 0.596, "rev-vdW-DF2 with spin–orbit coupling": 0.578, "optB86b-vdW": 0.627, "LDA": 0.573, "HSE06": 1.342}, "valence_and_conduction_edges_against_the_vacuum_above_eV": {"r²SCAN+rVV10": [-6.319, -5.421], "rev-vdW-DF2": [-6.304, -5.708], "rev-vdW-DF2 with spin–orbit coupling": [-6.281, -5.703], "optB86b-vdW": [-6.268, -5.642], "LDA": [-6.22, -5.646], "HSE06": [-6.573, -5.231]}, "their_places": {"r²SCAN+rVV10": ["0.21 of the way from Γ to K, with 89% and 11% on the layers from the bottom", "M, with 3% and 97% on the layers from the bottom"], "rev-vdW-DF2 with spin–orbit coupling": ["0.21 of the way from Γ to K, with 82% and 18% on the layers from the bottom", "M, with 4% and 96% on the layers from the bottom"], "HSE06": ["0.21 of the way from Γ to K, with 89% and 11% on the layers from the bottom", "M, with 2% and 98% on the layers from the bottom"]}}, "second hollow": {"sites": "AbbA CbA", "energy_over_the_first_hollow_meV_per_cell": {"r²SCAN+rVV10": 0.52, "LDA": -3.05, "HSE06-D3(BJ)": -3.16}, "spacing_A": {"r²SCAN+rVV10": 3.243, "rev-vdW-DF2": 3.114, "optB86b-vdW": 3.121, "LDA": 2.968}, "potential's_step_mV": {"r²SCAN+rVV10": -334.7, "rev-vdW-DF2": -405.7, "optB86b-vdW": -399.7, "LDA": -362.4, "HSE06-D3(BJ)": -335.5}, "upward_force_left_on_the_upper_layer_eV_per_A_per_cell": {"HSE06-D3(BJ)": -0.094}, "electrons_moved_up_1e12_per_cm2": {"r²SCAN+rVV10": [0.95]}, "shear_mode_of_rigid_layers_per_cm": {"r²SCAN+rVV10": 14.3, "optB86b-vdW": 15.5, "LDA": 17.1}, "breathing_mode_of_rigid_layers_per_cm": {"r²SCAN+rVV10": 25.9, "rev-vdW-DF2": 26.3, "optB86b-vdW": 26.4, "LDA": 27.6}, "gap_eV": {"r²SCAN+rVV10": 0.903, "rev-vdW-DF2": 0.604, "rev-vdW-DF2 with spin–orbit coupling": 0.583, "optB86b-vdW": 0.634, "LDA": 0.579, "HSE06": 1.345}, "valence_and_conduction_edges_against_the_vacuum_above_eV": {"r²SCAN+rVV10": [-6.293, -5.39], "rev-vdW-DF2": [-6.268, -5.665], "rev-vdW-DF2 with spin–orbit coupling": [-6.243, -5.66], "optB86b-vdW": [-6.234, -5.6], "LDA": [-6.17, -5.591], "HSE06": [-6.551, -5.206]}, "their_places": {"r²SCAN+rVV10": ["0.21 of the way from Γ to K, with 89% and 11% on the layers from the bottom", "M, with 3% and 97% on the layers from the bottom"], "rev-vdW-DF2 with spin–orbit coupling": ["0.21 of the way from Γ to K, with 81% and 19% on the layers from the bottom", "M, with 4% and 96% on the layers from the bottom"], "HSE06": ["0.21 of the way from Γ to K, with 89% and 11% on the layers from the bottom", "M, with 3% and 97% on the layers from the bottom"]}}, "bridge": {"sites": "midway between the hollows", "energy_over_the_first_hollow_meV_per_cell": {"r²SCAN+rVV10": 14.63, "LDA": 15.55, "HSE06-D3(BJ)": 21.13}, "spacing_A": {"r²SCAN+rVV10": 3.367, "LDA": 3.136}, "potential's_step_mV": {"r²SCAN+rVV10": -344.1, "LDA": -374.3, "HSE06-D3(BJ)": -344.3}, "upward_force_left_on_the_upper_layer_eV_per_A_per_cell": {"HSE06-D3(BJ)": -0.09}}, "eclipsed": {"sites": "AbbA AcB", "energy_over_the_first_hollow_meV_per_cell": {"r²SCAN+rVV10": 69.99, "LDA": 67.01, "HSE06-D3(BJ)": 110.52}, "spacing_A": {"r²SCAN+rVV10": 3.91, "rev-vdW-DF2": 3.817, "optB86b-vdW": 3.811, "LDA": 3.762}, "potential's_step_mV": {"r²SCAN+rVV10": -331.6, "rev-vdW-DF2": -390.3, "optB86b-vdW": -386.7, "LDA": -346.0, "HSE06-D3(BJ)": -339.3}, "upward_force_left_on_the_upper_layer_eV_per_A_per_cell": {"HSE06-D3(BJ)": -0.076}}}, "sliding_between_the_hollows": {"change_in_the_step_from_the_first_to_the_second_mV": {"r²SCAN+rVV10": 24.0, "rev-vdW-DF2": 25.5, "optB86b-vdW": 25.0, "LDA": 33.3, "HSE06-D3(BJ)": 19.5}, "half_the_change_in_polarisation_pC_per_m": {"r²SCAN+rVV10": 0.106, "rev-vdW-DF2": 0.113, "optB86b-vdW": 0.111, "LDA": 0.148, "HSE06-D3(BJ)": 0.086}, "methods_agree_on_that_change's_sign": "yes", "methods_agree_on_the_lower_hollow": "no", "barrier_from_the_lower_hollow_meV_per_cell": {"r²SCAN+rVV10": 14.63, "LDA": 18.61}, "barrier_from_the_lower_hollow_meV_per_A2": {"r²SCAN+rVV10": 1.205, "LDA": 1.568}, "barrier_from_the_higher_hollow_meV_per_cell": {"r²SCAN+rVV10": 14.11, "LDA": 15.56}, "largest_shear_stress_out_of_the_lower_hollow_MPa": {"r²SCAN+rVV10": 286.0, "LDA": 367.0}}, "r²SCAN+rVV10_along_the_long_diagonal": {"shift_from_the_eclipsed_stacking_A": [0.0, 1.081, 2.162, 2.702, 3.242, 3.783, 4.323, 5.404], "energy_meV_per_cell": [69.99, 43.85, 0.0, 8.22, 14.63, 8.62, 0.52, 44.02], "spacing_A": [3.91, 3.629, 3.259, 3.318, 3.367, 3.31, 3.243, 3.629], "potential's_step_mV": [-331.6, -339.7, -358.7, -352.1, -344.1, -337.9, -334.7, -336.6]}, "r²SCAN+rVV10_structure_in_the_first_hollow": {"cell_A": [[3.2423, -1.872, 0.0], [3.2423, 1.872, 0.0], [0.0, 0.0, 26.0]], "fractional_positions": {"Se": "0.0000 0.0000 0.2878; 0.0000 0.0000 0.4710; 0.3333 0.3333 0.5964", "Ga": "0.3333 0.3333 0.3326; 0.3333 0.3333 0.4262", "Sn": "0.0000 0.0000 0.6578", "S": "0.6667 0.6667 0.7133"}}, "run_times": ["r²SCAN+rVV10 relaxation in VASP, 10 runs (3 to 4 atoms): 117 to 407 s each on 8 vCPUs (AMD EPYC, Intel Xeon).", "r²SCAN+rVV10 relaxation in VASP, 10 runs (4 to 7 atoms): 359 to 1,401 s each on 16 vCPUs (AMD EPYC, Intel Xeon).", "r²SCAN+rVV10 single point and bands in VASP, 2 runs (7 atoms): 244 to 261 s each on 32 vCPUs (AMD EPYC).", "r²SCAN+rVV10 single points in VASP, 2 runs (7 atoms): 856 to 1,187 s each on 16 vCPUs (AMD EPYC).", "rev-vdW-DF2 relaxation in VASP, 13 runs (3 to 7 atoms): 62 to 489 s each on 8 vCPUs (AMD EPYC, Intel Xeon).", "rev-vdW-DF2 relaxation in VASP, 5 runs (7 atoms): 209 to 409 s each on 16 vCPUs (AMD EPYC, Intel Xeon).", "rev-vdW-DF2 single point and bands in VASP, 2 runs (7 atoms): 113 to 569 s each on 16 vCPUs (AMD EPYC).", "rev-vdW-DF2 single point and bands with spin–orbit coupling in VASP, 2 runs (7 atoms): 517 to 561 s each on 32 vCPUs (AMD EPYC).", "rev-vdW-DF2 single points in VASP, 2 runs (7 atoms): 500 to 601 s each on 8 vCPUs (AMD EPYC, Intel Xeon).", "optB86b-vdW relaxation in VASP, 13 runs (3 to 7 atoms): 57 to 361 s each on 8 vCPUs (AMD EPYC, Intel Xeon).", "optB86b-vdW relaxation in VASP, 5 runs (7 atoms): 280 to 378 s each on 16 vCPUs (AMD EPYC).", "optB86b-vdW single point and bands in VASP, 2 runs (7 atoms): 147 to 287 s each on 16 vCPUs (AMD EPYC).", "optB86b-vdW single points in VASP, 2 runs (7 atoms): 667 to 744 s each on 8 vCPUs (AMD EPYC).", "LDA relaxation in VASP, 13 runs (3 to 7 atoms): 21 to 286 s each on 8 vCPUs (AMD EPYC, Intel Xeon).", "LDA relaxation in VASP, 5 runs (7 atoms): 272 to 436 s each on 16 vCPUs (AMD EPYC, Intel Xeon).", "LDA single point and bands in VASP, 2 runs (7 atoms): 190 to 224 s each on 16 vCPUs (AMD EPYC).", "LDA single points in VASP, 2 runs (7 atoms): 405 to 471 s each on 8 vCPUs (AMD EPYC, Intel Xeon).", "HSE06-D3(BJ) single point in VASP, 4 runs (7 atoms): 1,159 to 4,411 s each on 32 vCPUs (AMD EPYC).", "r²SCAN+rVV10 single points with spin in VASP, 2 runs (7 atoms): 667 to 737 s each on 16 vCPUs (AMD EPYC, Intel Xeon).", "r²SCAN+rVV10 single points of the layers, together and alone, in VASP, 2 runs (7 atoms): 303 to 539 s each on 16 vCPUs (AMD EPYC, Intel Xeon).", "r²SCAN+rVV10 relaxation in VASP (7 atoms): 673 s on 32 vCPUs (Intel Xeon)."]}